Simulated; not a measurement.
{"formula": "Ti2RhIrAs2", "space_group": "Pm", "property": "point defect", "of": {"defect": "Rh vacancy", "site": ["Rh", "1a", 0.187, 0, 0.5628]}, "method": {"name": "DD-RSH-CAM supercell at one k-point, with the atoms held where r²SCAN left them after a search in PBEsol, and corrected for its size", "program": "VASP 6.6.1, with our DFT code for the band gap and the permittivities, and pydefect 0.10.1 for the correction"}, "notes": ["This method has missed carriers that trap themselves on low-spin Co in its oxides, so it may miss one on Ir and Rh here, and a level near a band edge may in truth be deeper.", "Each charge's spin was chosen at a k-point that splits degenerate levels, and in PBEsol unless another came close there, so a higher one may be the true one.", "The remaining notes are on the crystal's structure and ground state.", "The gap in r²SCAN is typically 20 to 30% too narrow, by our tests."], "caution": "Some of these results are doubtful; see the notes after them.", "structure": {"cell": {"a": 7.2, "b": 4.158, "c": 13.784, "beta": 100.03}, "sites": [["Ti", "1a", 0, 0, 0], ["Ti", "1a", 0.2481, 0, 0.7498], ["Ti", "1a", 0.4985, 0, 0.5006], ["Ti", "1a", 0.7496, 0, 0.2486], ["Ti", "1b", 0.0017, 0.5, 0.5008], ["Ti", "1b", 0.2491, 0.5, 0.2484], ["Ti", "1b", 0.4999, 0.5, 0.0008], ["Ti", "1b", 0.7517, 0.5, 0.751], ["Rh", "1a", 0.187, 0, 0.5628], ["Rh", "1a", 0.6875, 0, 0.0615], ["Rh", "1a", 0.9373, 0, 0.8132], ["Rh", "1b", 0.1865, 0.5, 0.0616], ["Ir", "1a", 0.4375, 0, 0.3124], ["Ir", "1b", 0.4377, 0.5, 0.813], ["Ir", "1b", 0.688, 0.5, 0.5627], ["Ir", "1b", 0.9373, 0.5, 0.3127], ["As", "1a", 0.1251, 0, 0.3755], ["As", "1a", 0.3745, 0, 0.1239], ["As", "1a", 0.6256, 0, 0.8752], ["As", "1a", 0.8759, 0, 0.6259], ["As", "1b", 0.1239, 0.5, 0.875], ["As", "1b", 0.374, 0.5, 0.625], ["As", "1b", 0.6247, 0.5, 0.375], ["As", "1b", 0.8744, 0.5, 0.1241]], "relaxed_in": "r²SCAN", "starting_structure": "a calculated one from the Open Quantum Materials Database"}, "values": {"host_band_gap_eV": 1.56, "stable_charges": [1, 0, -1], "further_charges_may_be_stable": true, "transition_levels": [{"charges": "+1/0", "above_valence_band_eV": 0.81, "below_conduction_band_eV": 0.75}, {"charges": "0/-1", "above_valence_band_eV": 0.83, "below_conduction_band_eV": 0.73}]}, "ground_state": {"method": "r²SCAN", "program": "our DFT code", "energy_above_hull_meV_per_atom": 0, "magnetic_order": "none"}, "notes_on_the_results": {"notes": ["Charges from +3 to −3 were calculated, in a supercell of 96 atoms whose images lie 11.0 Å apart. There, at one mean-value k-point, away from Γ, VASP relaxed 17 defect structures with PBEsol, and then, with r²SCAN, the best at each charge that the defect held. A relaxation stops, often at its first step in the second functional, once it is predicted to gain under 4 meV more in the first or 8 meV in the second, and that gain is counted. One that runs out of steps may have up to 50 meV left. The size correction (after Kumagai and Oba) uses a static permittivity of 24. Of three sites it is on the one that is lowest at a charge of +1, by 0.00 and 0.02 eV in PBEsol. Its other charges were started only there, and on another site its levels may differ. Of the four sites that Rh has, only three were calculated.", "VASP then ran DD-RSH-CAM on five of the defect's structures and on the perfect cell, with the atoms held. Those are the states that were stable in r²SCAN or might become so, and the hybrid hasn't tested any other charge. The valence-band top is the perfect cell's highest level, moved by r²SCAN's step from its k-point to the true top, and the gap of 1.6 eV is DD-RSH-CAM's by our DFT code. These values leave out spin–orbit coupling, which narrows the ground state's gap by 0.10 eV. DD-RSH-CAM's share of exact exchange falls from 100% at short range to 6% at long range, which is the inverse of the crystal's electronic permittivity, and is half way between at 0.3 Å. Where a band edge is made of d levels whose shell isn't full, DD-RSH-CAM's gap can be far too wide: by 1 to 3 eV in the monoxides from MnO to NiO (Liu et al., 2020, J. Phys.: Condens. Matter 32, 015502). In our tests it is 0.7 eV too wide in TiO₂, whose shell is empty, and in LiCoO₂, whose cobalt has no moment, it is 6.5 eV where HSE06 gives 4.2.", "A charge of −2 or −3 isn't counted, since its last carriers may belong to the host, and stay near the defect only in so small a cell. But it may be a real state of the defect.", "As the Fermi level rises through the gap, the defect's charge seems to go from +1 to 0, then −1, then −2, then −3. (+1/0) lies 0.81 eV above the valence-band top and 0.75 eV below the conduction-band bottom. (0/−1) lies 0.83 eV above the valence-band top and 0.73 eV below the conduction-band bottom. (−1/−2) isn't settled, and came out 1.13 eV above the valence-band top and 0.43 eV below the conduction-band bottom. (−2/−3) isn't settled, and came out 1.17 eV above the valence-band top and 0.39 eV below the conduction-band bottom.", "Counting from the valence-band top, the study from r²SCAN's energies, in HSE06's gap of 1.7 eV, has (+1/−1) at 1.01 eV. That puts (+1/−1) 0.71 eV below HSE06's conduction-band bottom. Not all of that study's levels are settled.", "At a charge of +1, its 4 nearest Ti (at first 2.54 Å away) move about 0.2 Å inwards, and its 4 nearest As (at first 2.54 Å away) move about 0.05 Å inwards. At a charge of 0, with one unpaired electron and 62% of the atoms' spin on four Ti, its 4 nearest Ti (at first 2.54 Å away) move about 0.2 Å inwards, and its 4 nearest As (at first 2.54 Å away) move about 0.05 Å inwards. At a charge of −1, with two unpaired electrons and 63% of the atoms' spin on four Ti, its 4 nearest Ti (at first 2.54 Å away) move about 0.25 Å inwards, and its 4 nearest As (at first 2.54 Å away) move about 0.05 Å inwards. At a charge of −2, with one unpaired electron and 64% of the atoms' spin on four Ti, its 4 nearest Ti (at first 2.54 Å away) move about 0.3 Å inwards, and its 4 nearest As (at first 2.54 Å away) move about 0.1 Å inwards. At a charge of −3, its 4 nearest Ti (at first 2.54 Å away) move about 0.3 Å inwards, and its 4 nearest As (at first 2.54 Å away) move about 0.1 Å inwards.", "The study in r²SCAN has these doubts, which the hybrid hasn't tested. A separate search, for the crystal's doping limits, found this defect lower, with a formation energy at the valence-band top of 4.26 eV at a charge of −2, though perhaps on another site. So a stable charge or a level may be missing or wrong here.", "The charge 0 is stable by only 0.01 eV, which is within this method's error, so it may not be stable at all."], "on_the_method": {"known_error": "This sort of defect wasn't checked systematically, but donors' levels deeper than 0.1 eV were 0.4 eV from measured ones on average, and anion vacancies' 0.2 eV."}}, "run_times": {"this_property": ["Our DFT code, r²SCAN DFPT permittivity and Born charges with their ground state (24 atoms, 70 k-points, further k-points of its own for the field's response): 2.3 min on 16 vCPUs (AMD EPYC).", "Our DFT code, RPA@r²SCAN dielectric matrix at one q-point with its ground state (24 atoms, 2 k-points, 1,695 empty bands, 150 eV screening cutoff): 70 s on 16 vCPUs (AMD EPYC).", "Our DFT code, DD-RSH-CAM single point (24 atoms, 40 k-points): 7.7 min on 32 vCPUs (Intel Xeon).", "Our DFT code, DD-RSH-CAM's screened stand-in single point with band energies (24 atoms, 40 k-points, bands at 4 k-points): 9.5 min on 32 vCPUs (Intel Xeon).", "Our DFT code, r²SCAN single point (24 atoms, 30 k-points): 29 s on 4 vCPUs (AMD EPYC).", "Our DFT code, HSE06 single point with band energies (24 atoms, 40 k-points, bands at 4 k-points): 4.5 min on 32 vCPUs (AMD EPYC).", "Our DFT code, r²SCAN single point with band energies (24 atoms, 48 k-points, bands at 4 k-points): 16 s on 16 vCPUs (AMD EPYC).", "Our DFT code, r²SCAN DFPT Γ-point phonons, permittivity and Born charges with their ground state (24 atoms, 70 k-points, further k-points of its own for the field's response): 5.5 min on 16 vCPUs (AMD EPYC).", "pydefect, finite-size charge corrections, 23 runs: 2 to 4 s each on 4 vCPUs, summing to 67 s.", "Its runs, timed or not, include those on the perfect crystal, and the semilocal search for the defect's structures."]}}